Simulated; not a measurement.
{"series": "A molecule breaks one of a surface atom's bonds (the etchant: HF; the surface: amorphous Si₂N₂O with 1.7 NH₂, 3.4 OH and 3.4 NH per nm²; the site: 1; the bond: to OH; the atom's end groups: (OH); the atom's bonds to the solid: 3)", "what_changes": "the proton's relay", "about": "These values are gathered from the members' own records, and the series may have further members that aren't given here. A pair of members is compared in the methods that have both. The methods disagree on it if two put it in opposite orders, each by more than any stated margin, and it's otherwise too close to tell if one is within that margin. Signs are counted likewise. A percentage is null where the mean size is within the margin. Agreement between methods doesn't show that they're right.", "quantities": [{"quantity": "the barrier from the lowest earlier minimum on the surface to the saddle, in eV", "methods_and_checks": ["Plane-wave PAW DFT on slabs in VASP 6.6.1, with no zero-point terms. A learned potential proposed the structures, r²SCAN+rVV10 converged them, and any other method is a single point on those. Where 17 saddles from the same search were set against experiments, mostly for small molecules on silicon and metals, r²SCAN+rVV10's energy from the gas was off by 0.38 eV on average (70% of their mean size), and too low in 16. Against seven measured activation energies of eliminations from silanes, halodisilanes and germanes in the gas, r²SCAN+rVV10 with zero-point terms was off by 0.18 eV on average (8%), and missed our mark on the changes between like reactions (0.28 eV off, or about 100% of their mean size). On those molecules ωB97M-V (7%) and CCSD(T) (5%) met our marks. The highest step of one atom's removal didn't predict the measured activation energies of eight whole etches of Si and SiO₂, and missed our mark. Three of those, all by halogens or their atoms, had a stage for which no path to a stable product was found, and the other five were off by 0.8 eV on average (about 80%). These checks, and any counts of repeated searches, are from calculations in our DFT code, another code. The quickest 26 of 28 steps that were searched afresh in both codes had the same sort of outcome, though in one a search found only a part of the path. Their r²SCAN+rVV10 barriers and other energies differed by a mean 0.018 eV (under 2%), and by at most 0.05 eV but for two reaction energies (0.13 and 0.28 eV), whose searches probably found different products. The other 2 weren't compared. RPBE has no dispersion term, so can put a state that dispersion binds, as it does a large adsorbed molecule, far too high. The methods' agreement is therefore also counted without it."], "members": [{"member": "HF", "note": "Only a later part of the step has a saddle."}, {"member": "H₂O", "note": "Its own record lists a doubt. Its saddle is very loose, or another motion's.", "r²SCAN+rVV10": 1.26, "HSE06-D3(BJ)": 1.36, "rev-vdW-DF2": 1.26, "RPBE": 1.34}, {"member": "NH₃", "note": "Only a part of the step has a saddle. In its adsorbed complex a proton is shared or has passed to a base."}, {"member": "a group of the surface", "note": "No path was found."}, {"member": "none", "note": "Its own record lists a doubt.", "r²SCAN+rVV10": 1.47, "HSE06-D3(BJ)": 1.57, "rev-vdW-DF2": 1.43, "RPBE": 1.58}], "agreement": {"margin": 0.03, "all methods but RPBE": {"on_each_member's_sign": {"agree": 2, "disagree": 0}, "on_each_pair's_order": {"agree": 1, "disagree": 0}}, "all methods": {"on_each_member's_sign": {"agree": 2, "disagree": 0}, "on_each_pair's_order": {"agree": 1, "disagree": 0}}, "HSE06-D3(BJ) against r²SCAN+rVV10": {"on_each_member's_sign": {"agree": 2, "disagree": 0}, "on_each_pair's_order": {"agree": 1, "disagree": 0}, "mean_difference": 0.1, "mean_absolute_difference_as_percent_of_the_mean_size": 7.3, "mean_absolute_difference_in_changes_between_members_as_percent_of_their_mean_size": 0.0}, "rev-vdW-DF2 against r²SCAN+rVV10": {"on_each_member's_sign": {"agree": 2, "disagree": 0}, "on_each_pair's_order": {"agree": 1, "disagree": 0}, "mean_difference": -0.02, "mean_absolute_difference_as_percent_of_the_mean_size": 1.5, "mean_absolute_difference_in_changes_between_members_as_percent_of_their_mean_size": 19.0}, "RPBE against r²SCAN+rVV10": {"on_each_member's_sign": {"agree": 2, "disagree": 0}, "on_each_pair's_order": {"agree": 1, "disagree": 0}, "mean_difference": 0.095, "mean_absolute_difference_as_percent_of_the_mean_size": 7.0, "mean_absolute_difference_in_changes_between_members_as_percent_of_their_mean_size": 14.3}}}, {"quantity": "the largest rise on the whole way from the reactants to the products, any desorption included, in eV", "methods_and_checks": ["Plane-wave PAW DFT on slabs in VASP 6.6.1, with no zero-point terms. A learned potential proposed the structures, r²SCAN+rVV10 converged them, and any other method is a single point on those. Where 17 saddles from the same search were set against experiments, mostly for small molecules on silicon and metals, r²SCAN+rVV10's energy from the gas was off by 0.38 eV on average (70% of their mean size), and too low in 16. Against seven measured activation energies of eliminations from silanes, halodisilanes and germanes in the gas, r²SCAN+rVV10 with zero-point terms was off by 0.18 eV on average (8%), and missed our mark on the changes between like reactions (0.28 eV off, or about 100% of their mean size). On those molecules ωB97M-V (7%) and CCSD(T) (5%) met our marks. The highest step of one atom's removal didn't predict the measured activation energies of eight whole etches of Si and SiO₂, and missed our mark. Three of those, all by halogens or their atoms, had a stage for which no path to a stable product was found, and the other five were off by 0.8 eV on average (about 80%). These checks, and any counts of repeated searches, are from calculations in our DFT code, another code. The quickest 26 of 28 steps that were searched afresh in both codes had the same sort of outcome, though in one a search found only a part of the path. Their r²SCAN+rVV10 barriers and other energies differed by a mean 0.018 eV (under 2%), and by at most 0.05 eV but for two reaction energies (0.13 and 0.28 eV), whose searches probably found different products. The other 2 weren't compared. RPBE has no dispersion term, so can put a state that dispersion binds, as it does a large adsorbed molecule, far too high. The methods' agreement is therefore also counted without it."], "members": [{"member": "HF", "note": "Only a later part of the step has a saddle."}, {"member": "H₂O", "note": "Its own record lists a doubt. It includes the relay's own desorption.", "r²SCAN+rVV10": 1.4, "HSE06-D3(BJ)": 1.36, "rev-vdW-DF2": 1.34, "RPBE": 1.34}, {"member": "NH₃", "note": "Its own record lists a doubt. It counts from an adsorbed form off the path, in which one gas lies 6.4 Å from the nearest of the surface's reacting atoms, and 0.52 eV of it in r²SCAN+rVV10 is only the rise from there to the path's start. In its adsorbed complex a proton is shared or has passed to a base. It includes the relay's own desorption. The acid gives its proton to the ammonia before the first saddle, at which its F binds, and the NH₄⁺ delivers a proton at the second.", "r²SCAN+rVV10": 1.59, "HSE06-D3(BJ)": 1.51, "rev-vdW-DF2": 1.57, "RPBE": 1.36}, {"member": "a group of the surface", "note": "No path was found."}, {"member": "none", "note": "Its own record lists a doubt.", "r²SCAN+rVV10": 1.47, "HSE06-D3(BJ)": 1.57, "rev-vdW-DF2": 1.43, "RPBE": 1.58}], "agreement": {"margin": 0.03, "all methods but RPBE": {"on_each_member's_sign": {"agree": 3, "disagree": 0}, "on_each_pair's_order": {"agree": 2, "disagree": 1}}, "all methods": {"on_each_member's_sign": {"agree": 3, "disagree": 0}, "on_each_pair's_order": {"agree": 1, "disagree": 1, "too_close_to_tell": 1}}, "HSE06-D3(BJ) against r²SCAN+rVV10": {"on_each_member's_sign": {"agree": 3, "disagree": 0}, "on_each_pair's_order": {"agree": 2, "disagree": 1}, "mean_difference": -0.00667, "mean_absolute_difference_as_percent_of_the_mean_size": 4.9, "mean_absolute_difference_in_changes_between_members_as_percent_of_their_mean_size": 94.7}, "rev-vdW-DF2 against r²SCAN+rVV10": {"on_each_member's_sign": {"agree": 3, "disagree": 0}, "on_each_pair's_order": {"agree": 3, "disagree": 0}, "mean_difference": -0.04, "mean_absolute_difference_as_percent_of_the_mean_size": 2.7, "mean_absolute_difference_in_changes_between_members_as_percent_of_their_mean_size": 21.1}, "RPBE against r²SCAN+rVV10": {"on_each_member's_sign": {"agree": 3, "disagree": 0}, "on_each_pair's_order": {"agree": 1, "disagree": 1, "too_close_to_tell": 1}, "mean_difference": -0.06, "mean_absolute_difference_as_percent_of_the_mean_size": 9.0, "mean_absolute_difference_in_changes_between_members_as_percent_of_their_mean_size": 178.9}}}, {"quantity": "the saddle's energy from the gas, in eV", "methods_and_checks": ["Plane-wave PAW DFT on slabs in VASP 6.6.1, with no zero-point terms. A learned potential proposed the structures, r²SCAN+rVV10 converged them, and any other method is a single point on those. Where 17 saddles from the same search were set against experiments, mostly for small molecules on silicon and metals, r²SCAN+rVV10's energy from the gas was off by 0.38 eV on average (70% of their mean size), and too low in 16. Against seven measured activation energies of eliminations from silanes, halodisilanes and germanes in the gas, r²SCAN+rVV10 with zero-point terms was off by 0.18 eV on average (8%), and missed our mark on the changes between like reactions (0.28 eV off, or about 100% of their mean size). On those molecules ωB97M-V (7%) and CCSD(T) (5%) met our marks. The highest step of one atom's removal didn't predict the measured activation energies of eight whole etches of Si and SiO₂, and missed our mark. Three of those, all by halogens or their atoms, had a stage for which no path to a stable product was found, and the other five were off by 0.8 eV on average (about 80%). These checks, and any counts of repeated searches, are from calculations in our DFT code, another code. The quickest 26 of 28 steps that were searched afresh in both codes had the same sort of outcome, though in one a search found only a part of the path. Their r²SCAN+rVV10 barriers and other energies differed by a mean 0.018 eV (under 2%), and by at most 0.05 eV but for two reaction energies (0.13 and 0.28 eV), whose searches probably found different products. The other 2 weren't compared. RPBE has no dispersion term, so can put a state that dispersion binds, as it does a large adsorbed molecule, far too high. The methods' agreement is therefore also counted without it."], "members": [{"member": "HF", "note": "Only a later part of the step has a saddle."}, {"member": "H₂O", "note": "Its own record lists a doubt. Its saddle is very loose, or another motion's.", "r²SCAN+rVV10": -0.42, "HSE06-D3(BJ)": -0.18, "rev-vdW-DF2": -0.32, "RPBE": 0.49}, {"member": "NH₃", "note": "Only a part of the step has a saddle. In its adsorbed complex a proton is shared or has passed to a base."}, {"member": "a group of the surface", "note": "No path was found."}, {"member": "none", "note": "Its own record lists a doubt.", "r²SCAN+rVV10": 0.6, "HSE06-D3(BJ)": 0.77, "rev-vdW-DF2": 0.61, "RPBE": 1.1}], "agreement": {"margin": 0.03, "all methods but RPBE": {"on_each_member's_sign": {"agree": 2, "disagree": 0}, "on_each_pair's_order": {"agree": 1, "disagree": 0}}, "all methods": {"on_each_member's_sign": {"agree": 1, "disagree": 1}, "on_each_pair's_order": {"agree": 1, "disagree": 0}}, "HSE06-D3(BJ) against r²SCAN+rVV10": {"on_each_member's_sign": {"agree": 2, "disagree": 0}, "on_each_pair's_order": {"agree": 1, "disagree": 0}, "mean_difference": 0.205, "mean_absolute_difference_as_percent_of_the_mean_size": 40.2, "mean_absolute_difference_in_changes_between_members_as_percent_of_their_mean_size": 6.9}, "rev-vdW-DF2 against r²SCAN+rVV10": {"on_each_member's_sign": {"agree": 2, "disagree": 0}, "on_each_pair's_order": {"agree": 1, "disagree": 0}, "mean_difference": 0.055, "mean_absolute_difference_as_percent_of_the_mean_size": 10.8, "mean_absolute_difference_in_changes_between_members_as_percent_of_their_mean_size": 8.8}, "RPBE against r²SCAN+rVV10": {"on_each_member's_sign": {"agree": 1, "disagree": 1}, "on_each_pair's_order": {"agree": 1, "disagree": 0}, "mean_difference": 0.705, "mean_absolute_difference_as_percent_of_the_mean_size": 138.2, "mean_absolute_difference_in_changes_between_members_as_percent_of_their_mean_size": 40.2}}}, {"quantity": "the adsorption energy, in eV", "methods_and_checks": ["Plane-wave PAW DFT on slabs in VASP 6.6.1, with no zero-point terms. A learned potential proposed the structures, r²SCAN+rVV10 converged them, and any other method is a single point on those. Where 17 saddles from the same search were set against experiments, mostly for small molecules on silicon and metals, r²SCAN+rVV10's energy from the gas was off by 0.38 eV on average (70% of their mean size), and too low in 16. Against seven measured activation energies of eliminations from silanes, halodisilanes and germanes in the gas, r²SCAN+rVV10 with zero-point terms was off by 0.18 eV on average (8%), and missed our mark on the changes between like reactions (0.28 eV off, or about 100% of their mean size). On those molecules ωB97M-V (7%) and CCSD(T) (5%) met our marks. The highest step of one atom's removal didn't predict the measured activation energies of eight whole etches of Si and SiO₂, and missed our mark. Three of those, all by halogens or their atoms, had a stage for which no path to a stable product was found, and the other five were off by 0.8 eV on average (about 80%). These checks, and any counts of repeated searches, are from calculations in our DFT code, another code. The quickest 26 of 28 steps that were searched afresh in both codes had the same sort of outcome, though in one a search found only a part of the path. Their r²SCAN+rVV10 barriers and other energies differed by a mean 0.018 eV (under 2%), and by at most 0.05 eV but for two reaction energies (0.13 and 0.28 eV), whose searches probably found different products. The other 2 weren't compared. RPBE has no dispersion term, so can put a state that dispersion binds, as it does a large adsorbed molecule, far too high. The methods' agreement is therefore also counted without it."], "members": [{"member": "HF", "note": "Its own record lists a doubt. Its path starts with one bond already parted, for which no saddle was located.", "r²SCAN+rVV10": -1.78, "HSE06-D3(BJ)": -1.6, "rev-vdW-DF2": -1.68, "RPBE": -0.98}, {"member": "H₂O", "note": "Its own record lists a doubt.", "r²SCAN+rVV10": -1.68, "HSE06-D3(BJ)": -1.54, "rev-vdW-DF2": -1.58, "RPBE": -0.85}, {"member": "NH₃", "note": "Its own record lists a doubt. In its adsorbed complex a proton is shared or has passed to a base.", "r²SCAN+rVV10": -1.86, "HSE06-D3(BJ)": -1.74, "rev-vdW-DF2": -1.79, "RPBE": -0.97}, {"member": "none", "note": "Its own record lists a doubt.", "r²SCAN+rVV10": -0.87, "HSE06-D3(BJ)": -0.8, "rev-vdW-DF2": -0.82, "RPBE": -0.48}], "agreement": {"margin": 0.03, "all methods but RPBE": {"on_each_member's_sign": {"agree": 4, "disagree": 0}, "on_each_pair's_order": {"agree": 6, "disagree": 0}}, "all methods": {"on_each_member's_sign": {"agree": 4, "disagree": 0}, "on_each_pair's_order": {"agree": 5, "disagree": 0, "too_close_to_tell": 1}}, "HSE06-D3(BJ) against r²SCAN+rVV10": {"on_each_member's_sign": {"agree": 4, "disagree": 0}, "on_each_pair's_order": {"agree": 6, "disagree": 0}, "mean_difference": 0.127, "mean_absolute_difference_as_percent_of_the_mean_size": 8.2, "mean_absolute_difference_in_changes_between_members_as_percent_of_their_mean_size": 11.4}, "rev-vdW-DF2 against r²SCAN+rVV10": {"on_each_member's_sign": {"agree": 4, "disagree": 0}, "on_each_pair's_order": {"agree": 6, "disagree": 0}, "mean_difference": 0.08, "mean_absolute_difference_as_percent_of_the_mean_size": 5.2, "mean_absolute_difference_in_changes_between_members_as_percent_of_their_mean_size": 5.9}, "RPBE against r²SCAN+rVV10": {"on_each_member's_sign": {"agree": 4, "disagree": 0}, "on_each_pair's_order": {"agree": 5, "disagree": 0, "too_close_to_tell": 1}, "mean_difference": 0.728, "mean_absolute_difference_as_percent_of_the_mean_size": 47.0, "mean_absolute_difference_in_changes_between_members_as_percent_of_their_mean_size": 49.8}}}, {"quantity": "the reaction energy, in eV", "methods_and_checks": ["Plane-wave PAW DFT on slabs in VASP 6.6.1, with no zero-point terms. A learned potential proposed the structures, r²SCAN+rVV10 converged them, and any other method is a single point on those. Where 17 saddles from the same search were set against experiments, mostly for small molecules on silicon and metals, r²SCAN+rVV10's energy from the gas was off by 0.38 eV on average (70% of their mean size), and too low in 16. Against seven measured activation energies of eliminations from silanes, halodisilanes and germanes in the gas, r²SCAN+rVV10 with zero-point terms was off by 0.18 eV on average (8%), and missed our mark on the changes between like reactions (0.28 eV off, or about 100% of their mean size). On those molecules ωB97M-V (7%) and CCSD(T) (5%) met our marks. The highest step of one atom's removal didn't predict the measured activation energies of eight whole etches of Si and SiO₂, and missed our mark. Three of those, all by halogens or their atoms, had a stage for which no path to a stable product was found, and the other five were off by 0.8 eV on average (about 80%). These checks, and any counts of repeated searches, are from calculations in our DFT code, another code. The quickest 26 of 28 steps that were searched afresh in both codes had the same sort of outcome, though in one a search found only a part of the path. Their r²SCAN+rVV10 barriers and other energies differed by a mean 0.018 eV (under 2%), and by at most 0.05 eV but for two reaction energies (0.13 and 0.28 eV), whose searches probably found different products. The other 2 weren't compared. RPBE has no dispersion term, so can put a state that dispersion binds, as it does a large adsorbed molecule, far too high. The methods' agreement is therefore also counted without it. A relay comes back unchanged, so it can't change this energy. Any differences here only show which forms of the surface and the product each case's search found."], "members": [{"member": "HF", "note": "Its own record lists a doubt.", "r²SCAN+rVV10": -0.28, "HSE06-D3(BJ)": -0.24, "rev-vdW-DF2": -0.25, "RPBE": -0.38}, {"member": "H₂O", "note": "Its own record lists a doubt.", "r²SCAN+rVV10": -0.28, "HSE06-D3(BJ)": -0.24, "rev-vdW-DF2": -0.25, "RPBE": -0.38}, {"member": "NH₃", "note": "Its own record lists a doubt. In its adsorbed complex a proton is shared or has passed to a base.", "r²SCAN+rVV10": -0.26, "HSE06-D3(BJ)": -0.23, "rev-vdW-DF2": -0.23, "RPBE": -0.34}, {"member": "a group of the surface", "note": "Its own record lists a doubt.", "r²SCAN+rVV10": -0.28, "HSE06-D3(BJ)": -0.24, "rev-vdW-DF2": -0.25, "RPBE": -0.38}, {"member": "none", "note": "Its own record lists a doubt.", "r²SCAN+rVV10": -0.28, "HSE06-D3(BJ)": -0.24, "rev-vdW-DF2": -0.25, "RPBE": -0.38}], "agreement": {"margin": 0.03, "all methods but RPBE": {"on_each_member's_sign": {"agree": 5, "disagree": 0}, "on_each_pair's_order": {"agree": 0, "disagree": 0, "too_close_to_tell": 10}}, "all methods": {"on_each_member's_sign": {"agree": 5, "disagree": 0}, "on_each_pair's_order": {"agree": 0, "disagree": 0, "too_close_to_tell": 10}}, "HSE06-D3(BJ) against r²SCAN+rVV10": {"on_each_member's_sign": {"agree": 5, "disagree": 0}, "on_each_pair's_order": {"agree": 0, "disagree": 0, "too_close_to_tell": 10}, "mean_difference": 0.038, "mean_absolute_difference_as_percent_of_the_mean_size": 13.8, "mean_absolute_difference_in_changes_between_members_as_percent_of_their_mean_size": null}, "rev-vdW-DF2 against r²SCAN+rVV10": {"on_each_member's_sign": {"agree": 5, "disagree": 0}, "on_each_pair's_order": {"agree": 0, "disagree": 0, "too_close_to_tell": 10}, "mean_difference": 0.03, "mean_absolute_difference_as_percent_of_the_mean_size": 10.9, "mean_absolute_difference_in_changes_between_members_as_percent_of_their_mean_size": null}, "RPBE against r²SCAN+rVV10": {"on_each_member's_sign": {"agree": 5, "disagree": 0}, "on_each_pair's_order": {"agree": 0, "disagree": 0, "too_close_to_tell": 10}, "mean_difference": -0.096, "mean_absolute_difference_as_percent_of_the_mean_size": 34.8, "mean_absolute_difference_in_changes_between_members_as_percent_of_their_mean_size": null}}}]}